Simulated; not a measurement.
{"formula": "Ca2La3Sn4", "space_group": "P2_1/c", "property": "relaxed structure and formation energy", "method": {"name": "r²SCAN", "program": "dft", "known_error": "On alloys and other crystals with few anions or none in our tests, it missed measured formation enthalpies by 0.05 eV per atom and volumes by 1.5% on average. Its competing phases and elements may have used any of our builds. Put on one zero, their energies agreed within 0.13 meV per atom in nine of ten, but about one magnetic run in fifty ended in another state."}, "notes": ["The values with spin–orbit coupling rest on a further run, with no atom moved and the spins started along c. All the others leave it out.", "The hull is built from a list of measured and predicted phases of these elements, in the same method. Most of those were relaxed by a learned potential and then loosely by DFT, which in a few left the potential's cell as it was.", "The states at the Fermi level are averaged over about 0.1 eV.", "A label such as La1 counts that element's sites, in the structure's order.", "The formation energy is relative to fcc Ca, double hcp La and grey Sn.", "Our list of phases has no other structure of this formula, so none was compared.", "r²SCAN puts grey tin, the reference for Sn, about 0.1 eV per atom too far below white tin, the metal (against the real difference in Mehl et al., arXiv:2010.07168). So a metal's formation energy can be about 0.1 eV too high for each Sn atom, as our fit to measured intermetallics also finds, with a wide scatter. That changes its energy above the hull only where elemental Sn is a competing phase.", "r²SCAN can give a metal moments that are too large, or that the real one lacks, and can choose the wrong order."], "caution": "Some of these results are doubtful; see the notes after them.", "structure": {"cell": {"a": 8.625, "b": 8.768, "c": 8.284, "beta": 105.74}, "sites": [["Ca", "4e", 0.3029, 0.1915, 0.4185], ["La", "2a", 0, 0, 0], ["La", "4e", 0.2586, 0.6707, 0.2467], ["Sn", "4e", 0.0076, 0.1263, 0.6247], ["Sn", "4e", 0.4124, 0.529, 0.6337]], "relaxed_in": "r²SCAN", "before_relaxation": {"source": "a guess, made by putting other elements into a known structure and scaling its cell", "space_group": "P2_1/c", "cell": {"a": 8.596, "b": 8.72, "c": 8.281, "beta": 107.92}, "sites": [["Ca", "4e", 0.3127, 0.1767, 0.4422], ["La", "2a", 0, 0, 0], ["La", "4e", 0.2516, 0.6648, 0.2481], ["Sn", "4e", 0.003, 0.133, 0.6399], ["Sn", "4e", 0.4121, 0.54, 0.6406]]}}, "values": {"formation_energy_eV_per_atom": -0.81, "energy_above_hull_meV_per_atom": 94, "cohesive_energy_eV_per_atom": 4.03, "band_gap_eV": 0.0, "states_at_fermi_level_per_eV_per_atom": 0.52, "unenhanced_sommerfeld_coefficient_mJ_per_K2_per_mol_of_atoms": 1.23, "density_g_per_cm3": 5.35, "volume_Å3_per_atom": 33.49, "magnetic_order": "ferromagnetic", "kind_of_order_is_decided_in_this_method": false, "net_moment_μB_per_formula_unit": 0.88, "formation_energy_with_spin_orbit_eV_per_atom": -0.813, "band_gap_with_spin_orbit_eV": 0.0, "states_at_fermi_level_with_spin_orbit_per_eV_per_atom": 0.53, "dimensions_of_bonding": 3, "is_polar": false, "nearest_neighbours_Å": {"Sn–Sn": 3.01, "La–Sn": 3.2, "Ca–Sn": 3.38}, "neighbours": {"Ca": "7 Sn at 3.38 to 4.11 Å, 6 La at 3.94 to 4.42 Å and 2 Ca at 4.27 Å", "La1": "6 Sn (2 at 3.32, 2 at 3.43 and 2 at 3.44 Å), 4 La (2 at 3.76 and 2 at 3.87 Å) and 4 Ca (2 at 3.94 and 2 at 4.09 Å)", "La2": "6 Sn at 3.20 to 3.36 Å, 2 La at 3.76 and 3.87 Å and 4 Ca at 4.21 to 4.42 Å [2 more La at 4.37 Å]", "Sn1": "1 Sn at 3.01 Å, 5 La at 3.30 to 3.43 Å and 3 Ca (1 at 3.41, 1 at 3.48 and 1 at 3.81 Å)", "Sn2": "1 Sn at 3.04 Å, 4 La at 3.20 to 3.44 Å and 3 Ca (1 at 3.38, 1 at 3.45 and 1 at 3.58 Å) [1 more Ca at 4.11 Å]"}, "lowest_mixture_of_other_formulas": [{"formula": "Ca3La2Sn4", "space_group": "P2_1/c", "share_of_atoms": 0.667, "formation_energy_eV_per_atom": -0.892, "structure_is_by_analogy": true}, {"formula": "La5Sn4", "space_group": "Pnma", "share_of_atoms": 0.333, "formation_energy_eV_per_atom": -0.928, "structure_is_from": "the Materials Project"}], "energy_above_that_mixture_meV_per_atom": 94}, "notes_on_the_results": {"notes": ["DFT reaches this structure both by itself and after a learned potential has taken the relaxation's first steps. No distortion of lower symmetry was looked for, except any that an order of spins or orbitals brings, so the crystal may be unstable against one.", "The magnetic order is undecided, since a rougher run with opposed spins, which are slight within the atomic spheres, ended near or below parallel spins and wasn't followed up."]}, "run_times": {"relaxation_and_ground_state": ["The learned potential PET-MAD, first guess at the structure, which DFT may not use (18 atoms): 12 s on 4 vCPUs (Intel Xeon).", "r²SCAN single point, 2 runs (18 atoms, 16 k-points, spin-polarised): 38 s each on 4 vCPUs (Intel Xeon).", "r²SCAN single point, 12 runs: from 7 s (18 atoms, 60 k-points, light settings) to 64 s (36 atoms, 36 k-points, spin-polarised, light settings) on 16 vCPUs, summing to 6.6 min.", "r²SCAN relaxation, 3 runs (18 atoms): from 41 s (72 k-points, 6 steps) to 60 s (72 k-points, spin-polarised, 5 steps) on 16 vCPUs (Intel Xeon), summing to 2.5 min.", "r²SCAN single point with band energies, 3 runs (18 atoms, 144 k-points, spin-polarised): from 68 s (bands at 15 k-points) to 2.2 min (bands at 46 k-points) on 16 vCPUs, summing to 5.5 min.", "r²SCAN single point with density of states (18 atoms, 36 k-points, 288-point k-mesh for the density of states, spin-polarised): 59 s on 16 vCPUs (AMD EPYC).", "r²SCAN+SOC single point with density of states (18 atoms, 36 k-points, 288-point k-mesh for the density of states): 2.5 min on 16 vCPUs (AMD EPYC).", "Together these used 4.9 vCPU-hours."]}}